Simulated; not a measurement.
{"formula": "Cr2GeN", "space_group": "Cmcm", "property": "magnetic ground state among collinear orders", "method": {"name": "r²SCAN", "program": "dft", "known_error": "On metals of V to Ni other than oxides and halides in our tests, it told rightly whether a magnet has a net moment or is an antiferromagnet in 82 of 96, made strong magnets' net moments 14% too large on average, and gave moments to 13 of 22 that have no magnetic order. Its competing phases and elements may have used any of our builds. Put on one zero, their energies agreed within 0.13 meV per atom in nine of ten, but about one magnetic run in fifty ended in another state."}, "notes": ["The moments are spins alone, and a site's is that within a sphere whose radius is about 0.4 of its atom's shortest bond.", "Plain r²SCAN's moments in the antiferromagnetic metals that we tested were about right where the measured ones are large, but 1 to 2 μB too high where those are about 2 μB or less. Plain r²SCAN also gives moments, small or large, to many metals that have no magnetic order."], "caution": "Some of these results are doubtful; see the notes after them.", "structure": {"cell": {"a": 3.052, "b": 4.974, "c": 12.361}, "sites": [["Cr", "8f", 0, 0.3445, 0.0922], ["Ge", "4c", 0, 0.6873, 0.25], ["N", "4a", 0, 0, 0]], "relaxed_in": "r²SCAN", "starting_structure": "a calculated one from the Open Quantum Materials Database"}, "values": {"magnetic_order": "antiferromagnetic", "kind_of_order_is_decided_in_this_method": true, "net_moment_μB_per_formula_unit": 0.0, "site_moments_μB": {"Cr": [2.28, -2.28], "Ge": [0.06, -0.06]}, "list_of_orders": [{"order": "spins opposed in 2/3 of the Cr–Cr pairs at 2.81 Å, none at 3.98 Å and none at 4.08 Å", "energy_meV_per_magnetic_atom": -106}, {"order": "the ground state's order (spins opposed in 1/3 of the Cr–Cr pairs at 2.81 Å, none at 3.98 Å and all at 4.08 Å)", "energy_meV_per_magnetic_atom": -73}, {"order": "spins opposed in all of the Cr–Cr pairs at 2.81 Å, all at 3.98 Å and all at 4.08 Å", "energy_meV_per_magnetic_atom": -67}, {"order": "spins opposed in 2/3 of the Cr–Cr pairs at 2.81 Å, all at 3.98 Å and none at 4.08 Å", "energy_meV_per_magnetic_atom": -43}, {"order": "parallel spins", "energy_meV_per_magnetic_atom": 0}]}, "ground_state": {"method": "r²SCAN", "program": "dft", "energy_above_hull_meV_per_atom": 84}, "notes_on_the_results": {"notes": ["By their coarse meshes of k-points, the list's energies can be several meV off.", "The crystal's relaxation began in space group P6_3/mmc with 8 atoms in the primitive cell, and didn't keep that symmetry.", "Spins are opposed in all of the Cr–Cr pairs at 2.76 Å and in none at 2.90 Å. The spins form (010) layers 0.9 to 1.5 Å apart, two up and two down. In the usual hexagonal axes of the undistorted crystal, they are (100) layers. The pairs that N bridges at over 140° are Cr–N–Cr at 4.11 Å (180°), all opposed.", "This is the lowest state found from ten collinear starts. The list's distances and energies, per Cr, are from rougher runs with fewer k-points, on the structure relaxed from parallel spins. With the two compared states relaxed and with the full k-points, this state lies 122 meV per Cr below parallel spins. The order that is lowest in the list ends 9.7 meV per Cr above this one. The list leaves out further states, from −37 up."]}}